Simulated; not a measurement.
{"title": "On fluorinated α-Al₂O₃(0001), with 15.3 F per nm², one Al atom takes 3 acnac in exchange for the surface's halide", "sort": "ligand exchange", "process": "A model of a step in thermal atomic layer etching. Materials and reagents are varied systematically, so this pair needn't be a known or workable etch.", "surface": "fluorinated α-Al₂O₃(0001), with 15.3 F per nm². The reacting atom is one of the top Al atoms, chosen for its bonds to F. It starts with 3 O and 3 F as neighbours, of which no F is terminal.", "notation": "Each energy is that of its equation's right side less the left, so it's negative where energy is released. What isn't in square brackets is a gas. acnac is 4-iminopent-2-en-2-olate.", "series": [{"series": "On fluorides and fluorinated surfaces, a metal atom takes 3 acnac in exchange for the surface's halide", "what_changes": "the surface", "here": "fluorinated α-Al₂O₃(0001), with 15.3 F per nm²"}, {"series": "On fluorinated α-Al₂O₃(0001), with 15.3 F per nm², one Al atom takes 3 of an anionic ligand in exchange for the surface's halide", "what_changes": "the ligand", "here": "acnac"}, {"series": "On fluorinated α-Al₂O₃(0001), with 15.3 F per nm², one Al atom takes one acnac after another", "what_changes": "their number", "here": 3}, {"series": "On fluorides and fluorinated surfaces, a metal atom takes as many acnac as its valence", "what_changes": "the surface", "here": "fluorinated α-Al₂O₃(0001), with 15.3 F per nm²"}], "method": {"slab": "The slab was cut from the bulk crystal, with 4 Al–O₃–Al layers, of which the lowest is held. Each outer Al and its three O were replaced by three F. Its back has the same ending, which is held too. For this record DFT relaxed all but the 28 held atoms of the slab's 126 (Al₄₂O₄₂F₄₂), in a periodic cell of 12.58 by 12.58 Å at 120° (1.37 nm²) that is 25 Å high.", "dft": "Plane-wave PAW DFT in our DFT code, with a cutoff of 570 eV (around which the plane waves fade out), the Γ point alone, Gaussian smearing of 0.02 eV and a dipole correction. Each gas is one molecule in a box, at the same cutoff. Structures were converged on r²SCAN+rVV10's own forces, to 0.03 eV/Å unless a doubt says otherwise, by our optimiser, in which a learned potential only chooses the next point. Each energy is then a single point with a search for lower electronic states, magnetic ones included. The values in HSE06-D3(BJ), rev-vdW-DF2, RPBE and ωB97M-V are such single points on r²SCAN+rVV10's structures, and not those methods' own minima or saddles. RPBE has no dispersion term, so can put a state that dispersion binds, as it does a large adsorbed molecule, far too high.", "search": "Each changed surface was searched with the potential PET-MAD-S 1.6, learned from r²SCAN without spin, with D3(BJ) added, in 432 to 528 relaxations from random starts, short hot dynamics, ligands placed anew and hops of anions. Only forms in which every ligand is whole and bonded to the reacting atom, and no other metal atom has moved by over 1.6 Å, were counted. Those counts include a deeper search, from new starts and with more moves of anions, for the surface with 2 acnac on its Al atom and 2 F fewer, the surface with 3 acnac on its Al atom and 3 F fewer and the surface without its Al atom and 3 F. The vacancy was also searched without the limit on moves, which gained 0.1 eV at most. Molecules' shapes and spins were searched with the learned potential OrbMol-v2. DFT relaxed the lowest one or few of each, and its own lowest is given. A lower form may exist."}, "known_errors": ["This sort missed our check against the temperatures at which chlorosilanes and TiCl₄ begin to etch fluoride powders, which tests only an order. Over 17 cases, the energy of an atom's whole removal from one flat face in r²SCAN+rVV10 put 28 of 38 like pairs (74%) in the measured order, where the mark was 75% and chance gives 50%. Those cases rest on seven slabs, and no other ligand or sort of surface was tested.", "A search with twice the effort and another seed led DFT to a form of one of the changed surfaces over 0.1 eV lower in 11 of 46 repeated cases (by up to 1.33 eV). Those repeats were made without any deeper search. On halides, slabs with 1.5 to 2.1 times the atoms changed 12 cases' energies by 0.076 eV on average (2.1% of their mean size), and by at most 0.22. VASP, on the same structures and where it found the same total moments, changed 26 cases' energies by 0.035 eV on average (1.3% of their mean size), and by at most 0.18. A finer k-mesh changed 24 cases' energies by 0.007 eV on average (0.2% of their mean size), and by at most 0.08.", "With two or more ligands on the atom, one search alone can miss a far lower form. ", "Molecules and crystals passed our check of the changes between like cases, against measured or tabulated enthalpies, which include the vibrations that these energies lack. r²SCAN+rVV10's mean errors, with their shares of the enthalpies' mean size, were 0.17 eV (5%) for 19 sublimations of halides, 0.10 eV (9%) for 13 gaseous dimers and adducts, 0.31 eV (33%) for 9 gas reactions that each exchange two to four F for Cl (half of it from InF₃ alone) and 0.33 eV (35%) for 4 reactions that form gaseous acetylacetonates. In the first two groups its values mostly lie above the enthalpies. On r²SCAN+rVV10's structures the four shares were 4, 8, 50 and 52% in HSE06-D3(BJ); 11, 10, 39 and 46% in rev-vdW-DF2; 43, 42, 41 and 53% in RPBE; 4, 5, 35 and 24% in ωB97M-V.", "Energies are electronic ones, extrapolated to no smearing, with no zero-point, thermal or entropy terms and no spin–orbit coupling. They hold for this slab and coverage, and the slab's size wasn't varied for this case.", "These are differences between minima. No barrier was calculated, nor any decomposition of the ligands, and each gas is the one written molecule, though some would condense or form larger ones."], "doubts": ["Its metal atoms are sixfold, under a closed layer of bridging F, so it's probably far less reactive than a rough fluorinated surface.", "Some of these results are doubtful; see the notes after them."], "values": [{"quantity": "energy to take up the last ligand from its acid", "definition": "[the surface with 2 acnac on its Al atom and 2 F fewer] + Hacnac → [the surface with 3 acnac on its Al atom and 3 F fewer] + HF", "eV": {"r²SCAN+rVV10": 0.92, "HSE06-D3(BJ)": 0.84, "rev-vdW-DF2": 0.91, "RPBE": 1.39, "ωB97M-V": 0.83}, "agreement": "The 4 methods with dispersion agree on the sign, and span 0.09 eV, or 10% of r²SCAN+rVV10's value. RPBE, without dispersion, has the same sign as r²SCAN+rVV10."}, {"quantity": "energy for the atom to leave with its ligands", "definition": "[the surface with 3 acnac on its Al atom and 3 F fewer] → [the surface without its Al atom and 3 F] + Al(acnac)₃", "eV": {"r²SCAN+rVV10": 1.85, "HSE06-D3(BJ)": 2.01, "rev-vdW-DF2": 1.58, "RPBE": -0.39, "ωB97M-V": 1.98}, "agreement": "The 4 methods with dispersion agree on the sign, and span 0.43 eV, or 23% of r²SCAN+rVV10's value. RPBE, without dispersion, has the opposite sign to r²SCAN+rVV10."}, {"quantity": "energy for the atom to leave as its plain halide", "definition": "[the starting surface] → [the surface without its Al atom and 3 F] + AlF₃", "eV": {"r²SCAN+rVV10": 4.86, "HSE06-D3(BJ)": 4.6, "rev-vdW-DF2": 4.01, "RPBE": 2.45, "ωB97M-V": 4.67}, "agreement": "The 4 methods with dispersion agree on the sign, and span 0.85 eV, or 17% of r²SCAN+rVV10's value. RPBE, without dispersion, has the same sign as r²SCAN+rVV10."}, {"quantity": "energy of the whole removal from this site", "definition": "[the starting surface] + 3 Hacnac → [the surface without its Al atom and 3 F] + Al(acnac)₃ + 3 HF", "eV": {"r²SCAN+rVV10": 4.43, "HSE06-D3(BJ)": 4.15, "rev-vdW-DF2": 3.81, "RPBE": 3.01, "ωB97M-V": 4.17}, "agreement": "The 4 methods with dispersion agree on the sign, and span 0.62 eV, or 14% of r²SCAN+rVV10's value. RPBE, without dispersion, has the same sign as r²SCAN+rVV10."}], "notes": ["In the search for the surface with 2 acnac on its Al atom and 2 F fewer, the learned potential met a form 0.13 eV below its own lowest, in which a ligand was no longer bonded to the reacting atom, and which DFT didn't calculate. That form was passed over, so the state may be metastable.", "With 2 acnac, the Al atom has moved 3.0 Å from its site, and is already partly removed.", "In the search for the surface with 3 acnac on its Al atom and 3 F fewer, the learned potential met a form 0.72 eV below its own lowest, in which a ligand was no longer bonded to the reacting atom, and which DFT didn't calculate. That form was passed over, so the state may be metastable.", "With 3 acnac, the Al atom has moved 5.6 Å from its site, and is already partly removed."], "states": {"about": "All of these are r²SCAN+rVV10's, unless a key names another method. An atom's number is its place in the cell, and a bonded neighbour is any atom within about 1.3 times the sum of the covalent radii. A slab's gap and edges are those of the whole thin slab at its k-points, surface states and underside included, so they aren't the material's own. Where a molecule has no bound empty level, its LUMO is a state of its box. The dipole is the whole cell's, and is positive where its positive end is on top. Numbers differ from state to state. Positions are those of the reacting atom, its ligands and their bonded neighbours, or of the atoms around a vacancy, with the vacuum along +z.", "each": [{"state": "the starting surface", "formula": "Al₄₂O₄₂F₄₂", "bonded_neighbours_Å": {"Al104": "F113 1.76, F116 1.76, F120 1.76, O79 1.92, O74 1.92, O73 1.92"}, "bonds_that_tie_it_to_the_surface_Å": {"Al104": [1.76, 1.76, 1.76, 1.92, 1.92, 1.92]}, "bader_charges_e": {"Al104": 2.62}, "gap_eV": {"r²SCAN+rVV10": 7.71, "HSE06-D3(BJ)": 8.7}, "band_edges_from_the_vacuum_eV": {"r²SCAN+rVV10": {"highest_filled": -9.32, "lowest_empty": -1.61}, "HSE06-D3(BJ)": {"highest_filled": -10.19, "lowest_empty": -1.5}}, "dipole_e_Å": -0.04, "positions_Å": "O73 1.11 0.96 10.24; O74 0.28 -1.44 10.24; O79 -1.39 0.48 10.24; Al104 0.00 0.00 11.48; F113 1.52 -0.31 12.31; F116 -1.03 -1.15 12.31; F120 -0.49 1.47 12.31"}, {"state": "the surface with 2 acnac on its Al atom and 2 F fewer", "formula": "Al₄₂C₁₀H₁₆N₂O₄₄F₄₀", "other_starts_relaxed_by_dft_lie_higher_by_eV": [0.1, 0.31], "bonded_neighbours_Å": {"Al104": "F115 1.78, O125 1.83, O140 1.84, N131 1.91, N146 1.91"}, "bonds_that_tie_it_to_the_surface_Å": {"Al104": [1.78]}, "ligands'_bonds_to_metal_atoms_Å": ["acnac: O125–Al104 1.83, N131–Al104 1.91", "acnac: O140–Al104 1.84, N146–Al104 1.91"], "rise_from_its_starting_place_Å": 2.77, "bader_charges_e": {"Al104": 2.59, "O125": -1.36, "N131": -1.44, "O140": -1.36, "N146": -1.44, "sum over the ligands": -1.61}, "gap_eV": {"r²SCAN+rVV10": 3.52, "HSE06-D3(BJ)": 4.34}, "dipole_e_Å": 1.25}, {"state": "the surface with 3 acnac on its Al atom and 3 F fewer", "formula": "Al₄₂C₁₅H₂₄N₃O₄₅F₃₉", "other_starts_relaxed_by_dft_lie_higher_by_eV": [0.25, 0.59, 0.83, 1.01, 1.02], "bonded_neighbours_Å": {"Al104": "O154 1.79, O124 1.81, O139 1.85, N145 1.91, N130 1.97"}, "bonds_that_tie_it_to_the_surface_Å": {"Al104": "none"}, "ligands'_bonds_to_metal_atoms_Å": ["acnac: O124–Al104 1.81, N130–Al104 1.97", "acnac: O139–Al104 1.85, N145–Al104 1.91", "acnac: O154–Al104 1.79, N160–Al96 1.95"], "rise_from_its_starting_place_Å": 4.66, "bader_charges_e": {"Al104": 2.59, "O124": -1.37, "N130": -1.41, "O139": -1.35, "N145": -1.45, "O154": -1.4, "N160": -1.42, "sum over the ligands": -2.47}, "gap_eV": {"r²SCAN+rVV10": 3.42, "HSE06-D3(BJ)": 4.22}, "band_edges_from_the_vacuum_eV": {"r²SCAN+rVV10": {"highest_filled": -5.35, "lowest_empty": -1.93}, "HSE06-D3(BJ)": {"highest_filled": -5.81, "lowest_empty": -1.59}}, "dipole_e_Å": 1.22, "positions_Å": "Al96 -0.83 -2.40 11.24; Al104 1.44 2.75 16.14; O124 0.58 2.49 17.72; C125 -0.65 2.65 18.07; C126 -0.96 2.16 19.45; C127 -1.62 3.22 17.28; C128 -1.37 3.72 15.98; C129 -2.51 4.32 15.22; N130 -0.18 3.63 15.44; H131 -0.32 2.68 20.17; H132 -2.00 2.31 19.72; H133 -0.72 1.10 19.52; H134 -2.62 3.32 17.68; H135 -3.23 4.78 15.89; H136 -2.16 5.06 14.50; H137 -3.03 3.54 14.66; H138 -0.16 4.01 14.50; O139 2.97 2.12 16.97; C140 4.19 2.52 16.93; C141 5.17 1.65 17.66; C142 4.61 3.67 16.28; C143 3.72 4.51 15.59; C144 4.26 5.77 15.00; N145 2.44 4.22 15.46; H146 4.84 1.50 18.69; H147 5.19 0.66 17.19; H148 6.18 2.06 17.65; H149 5.65 3.95 16.32; H150 4.89 5.54 14.14; H151 3.46 6.43 14.66; H152 4.88 6.30 15.72; H153 1.95 4.94 14.94; O154 1.20 1.33 15.07; C155 1.66 0.22 14.59; C156 3.03 -0.21 15.02; C157 0.90 -0.56 13.74; C158 -0.50 -0.41 13.55; C159 -1.31 0.44 14.50; N160 -1.16 -1.07 12.63; H161 3.30 -1.16 14.57; H162 3.77 0.55 14.75; H163 3.03 -0.29 16.11; H164 1.38 -1.42 13.29; H165 -0.95 0.33 15.52; H166 -1.21 1.50 14.25; H167 -2.36 0.17 14.44; H168 -2.15 -0.87 12.71"}, {"state": "Hacnac", "formula": "C₅H₉NO", "bonded_neighbours_Å": {"H1": "N8 1.02"}, "bader_charges_e": {"H1": 0.51, "O2": -1.21, "N8": -1.28}}, {"state": "HF", "formula": "HF", "bonded_neighbours_Å": {"H1": "F2 0.92"}, "bader_charges_e": {"H1": 0.72, "F2": -0.72}}, {"state": "the surface without its Al atom and 3 F", "formula": "Al₄₁O₄₂F₃₉", "bonded_neighbours_Å": {"O74": "Al96 1.75, Al70 1.79, Al62 1.88", "O79": "Al92 1.75, Al69 1.79, Al62 1.88", "O73": "Al95 1.75, Al67 1.79, Al62 1.88", "Al96": "O74 1.75, O78 1.82, O83 1.86, F112 1.85, F118 1.86", "Al92": "O79 1.75, O76 1.82, O82 1.86, F106 1.85, F116 1.86", "Al95": "O73 1.75, O81 1.82, O88 1.86, F115 1.85, F111 1.86", "F116": "Al103 1.78, Al92 1.86", "F111": "Al99 1.78, Al95 1.86"}, "gap_eV": {"r²SCAN+rVV10": 6.72, "HSE06-D3(BJ)": 7.78}, "dipole_e_Å": 0.28, "positions_Å": "O73 7.45 11.89 10.23; O74 6.58 9.39 10.23; O79 4.84 11.39 10.23; Al92 4.46 12.93 10.98; Al95 8.96 11.46 10.98; Al96 5.44 8.29 10.98; F111 8.82 12.80 12.26; F116 3.37 12.13 12.26"}, {"state": "Al(acnac)₃", "formula": "AlC₁₅H₂₄N₃O₃", "other_starts_relaxed_by_dft_lie_higher_by_eV": [0.06], "bonded_neighbours_Å": {"Al1": "O2 1.88, O32 1.88, O17 1.90, N38 1.97, N8 1.98, N23 1.99"}, "bader_charges_e": {"Al1": 2.59, "O2": -1.34, "N8": -1.38, "O17": -1.34, "N23": -1.38, "O32": -1.35, "N38": -1.38}, "homo_lumo_gap_eV": {"r²SCAN+rVV10": 3.39, "HSE06-D3(BJ)": 4.18}, "positions_Å": "Al1 9.86 10.16 11.06; O2 9.74 11.06 9.42; C3 9.41 10.64 8.26; C4 9.66 11.60 7.13; C5 8.83 9.40 8.00; C6 8.50 8.49 9.02; C7 7.75 7.25 8.62; N8 8.79 8.70 10.28; H9 9.34 11.21 6.17; H10 9.14 12.54 7.34; H11 10.73 11.83 7.09; H12 8.58 9.15 6.98; H13 8.22 6.77 7.76; H14 7.69 6.53 9.44; H15 6.73 7.51 8.32; H16 8.46 7.96 10.89; O17 11.48 9.35 10.50; C18 12.00 8.23 10.86; C19 13.07 7.70 9.96; C20 11.64 7.54 12.01; C21 10.72 8.03 12.96; C22 10.60 7.30 14.26; N23 10.00 9.10 12.74; H24 13.86 8.44 9.86; H25 13.50 6.77 10.32; H26 12.66 7.54 8.96; H27 12.17 6.62 12.24; H28 11.52 7.43 14.85; H29 9.76 7.65 14.85; H30 10.49 6.22 14.09; H31 9.40 9.36 13.52; O32 8.32 10.99 11.76; C33 8.13 12.21 12.10; C34 6.69 12.59 12.32; C35 9.13 13.14 12.29; C36 10.51 12.84 12.14; C37 11.49 13.94 12.44; N38 10.93 11.67 11.75; H39 6.14 12.43 11.39; H40 6.58 13.62 12.64; H41 6.25 11.93 13.07; H42 8.86 14.14 12.59; H43 11.31 14.36 13.43; H44 12.52 13.58 12.39; H45 11.37 14.75 11.72; H46 11.94 11.60 11.69"}, {"state": "AlF₃", "formula": "AlF₃", "bonded_neighbours_Å": {"Al1": "F4 1.63, F3 1.63, F2 1.63"}, "bader_charges_e": {"Al1": 2.6, "F4": -0.87}}]}, "notes_on_the_results": {"doubts": ["In the surface with 2 acnac on its Al atom and 2 F fewer the ligands come within 3.0 Å of their periodic images, so its energy is that of a crowded layer."]}, "run_times": ["r²SCAN+rVV10 relaxation in our DFT code, with the learned potential PET-MAD choosing the steps, 12 runs (122 to 168 atoms): 31 to 544 s each on 16 vCPUs (AMD EPYC, Intel Xeon).", "r²SCAN+rVV10 single point in our DFT code, with a search for lower electronic states, 12 runs (122 to 168 atoms): 44 to 679 s each on 16 vCPUs (AMD EPYC, AMD EPYC 9755, Intel Xeon, Intel Xeon 6975P-C).", "search for low forms with the learned potential PET-MAD and D3(BJ), 9 runs (122 to 168 atoms): 1,333 to 8,579 s each on 16 vCPUs (AMD EPYC, Intel Xeon).", "search for low forms with the learned potential PET-MAD and D3(BJ) (126 atoms): 1,660 s on 32 vCPUs (Intel Xeon).", "rev-vdW-DF2 single point in our DFT code, with a search for lower electronic states, 5 runs (122 to 168 atoms): 33 to 107 s each on 16 vCPUs (AMD EPYC, Intel Xeon).", "RPBE single point in our DFT code, with a search for lower electronic states, 5 runs (122 to 168 atoms): 27 to 56 s each on 16 vCPUs (AMD EPYC, Intel Xeon 6975P-C).", "HSE06-D3(BJ) single point in our DFT code, with a search for lower electronic states, 3 runs (122 to 126 atoms): 11 to 13 s each on one H200.", "ωB97M-V single point in our DFT code, with a search for lower electronic states, 3 runs (122 to 126 atoms): 25 to 26 s each on one H200.", "HSE06-D3(BJ) single point in our DFT code, with a search for lower electronic states, 2 runs (154 to 168 atoms): 21 to 22 s each on one H100.", "ωB97M-V single point in our DFT code, with a search for lower electronic states, 2 runs (154 to 168 atoms): 27 to 29 s each on one H100.", "search for a molecule's low forms with the learned potential OrbMol-v2, 4 runs (2 to 46 atoms): 16 to 513 s each on 8 vCPUs (AMD EPYC, Intel Xeon).", "r²SCAN+rVV10 relaxation of a molecule in our DFT code, with the learned potential OrbMol-v2 choosing the steps, 5 runs (2 to 46 atoms): 12 to 288 s each on 16 vCPUs (AMD EPYC, Intel Xeon).", "r²SCAN+rVV10 single point of a molecule in our DFT code, with a search for lower electronic states, 3 runs (2 to 16 atoms): 29 to 53 s each on 8 vCPUs (AMD EPYC).", "rev-vdW-DF2 single point of a molecule in our DFT code, with a search for lower electronic states, 3 runs (2 to 16 atoms): 18 to 33 s each on 8 vCPUs (AMD EPYC).", "RPBE single point of a molecule in our DFT code, with a search for lower electronic states, 3 runs (2 to 16 atoms): 9 to 18 s each on 8 vCPUs (AMD EPYC).", "HSE06-D3(BJ) single point of a molecule in our DFT code, with a search for lower electronic states (16 atoms): 19 s on one H200.", "ωB97M-V single point of a molecule in our DFT code, with a search for lower electronic states (16 atoms): 20 s on one H200.", "HSE06-D3(BJ) single point of a molecule in our DFT code, with a search for lower electronic states, 2 runs (2 to 4 atoms): 19 to 20 s each on 8 vCPUs (AMD EPYC).", "ωB97M-V single point of a molecule in our DFT code, with a search for lower electronic states, 2 runs (2 to 4 atoms): 63 to 66 s each on 8 vCPUs (AMD EPYC).", "r²SCAN+rVV10 single point of a molecule in our DFT code, with a search for lower electronic states, 2 runs (46 atoms): 112 to 119 s each on 16 vCPUs (AMD EPYC, Intel Xeon).", "rev-vdW-DF2 single point of a molecule in our DFT code, with a search for lower electronic states (46 atoms): 40 s on 16 vCPUs (AMD EPYC).", "RPBE single point of a molecule in our DFT code, with a search for lower electronic states (46 atoms): 40 s on 16 vCPUs (Intel Xeon).", "HSE06-D3(BJ) single point of a molecule in our DFT code, with a search for lower electronic states (46 atoms): 141 s on 16 vCPUs (AMD EPYC).", "a run of our DFT code that needed more memory (46 atoms): 83 s on 16 vCPUs (Intel Xeon).", "ωB97M-V single point of a molecule in our DFT code, with a search for lower electronic states (46 atoms): 487 s on 32 vCPUs (AMD EPYC 9755)."]}